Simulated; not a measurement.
{"formula": "ScNbH4", "space_group": "P4/mmm", "property": "relaxed structure and formation energy", "method": {"name": "r²SCAN", "program": "dft", "known_error": "On compounds other than oxides and halides in our tests, it missed measured formation enthalpies by 0.06 eV per atom and volumes by 1.6% on average. Its competing phases and elements may have used any of our builds. Put on one zero, their energies agreed within 0.13 meV per atom in nine of ten, but about one magnetic run in fifty ended in another state."}, "notes": ["A learned potential took the relaxation's first steps, and DFT finished it. No distortion of lower symmetry was looked for, except any that an order of spins or orbitals brings, so the crystal may be unstable against one.", "The hull is built from a list of measured and predicted phases of these elements, in the same method. Most of those were relaxed by a learned potential and then loosely by DFT, which in a few left the potential's cell as it was.", "In our tests the cohesive energies of 22 transition metals missed by 0.4 eV per atom on average, and a compound carries its elements' errors in proportion.", "The states at the Fermi level are averaged over about 0.1 eV.", "The formation energy leaves out zero-point energy, which matters with so much hydrogen.", "The formation energy is relative to hcp Sc (ferromagnetic in r²SCAN, unlike the real metal; the moments lower that metal by about 40 meV per Sc atom), bcc Nb and H₂ molecules.", "Our list of phases has no other structure of this formula, so none was compared."], "caution": "Some of these results are doubtful; see the notes after them.", "values": {"formation_energy_eV_per_atom": -0.511, "energy_above_hull_meV_per_atom": 18, "cohesive_energy_eV_per_atom": 3.81, "band_gap_eV": 0.0, "states_at_fermi_level_per_eV_per_atom": 0.27, "unenhanced_sommerfeld_coefficient_mJ_per_K2_per_mol_of_atoms": 0.64, "density_g_per_cm3": 4.72, "volume_Å3_per_atom": 8.32, "magnetic_order": "antiferromagnetic", "kind_of_order_is_decided_in_this_method": false, "net_moment_μB_per_formula_unit": 0.0, "dimensions_of_bonding": 3, "is_polar": false, "nearest_neighbours_Å": {"Nb–H": 1.97, "Sc–H": 2.05}, "neighbours": {"Sc": "8 H at 2.05 Å, 8 Nb at 3.26 Å and 4 Sc at 3.33 Å [ScH₈ cube]", "Nb": "8 H at 1.97 Å, 8 Sc at 3.26 Å and 4 Nb at 3.33 Å [NbH₈ cube]", "H": "2 Nb at 1.97 Å and 2 Sc at 2.05 Å"}, "lowest_mixture_of_other_formulas": [{"formula": "Sc3NbH8", "space_group": "Pm-3m", "share_of_atoms": 0.667, "formation_energy_eV_per_atom": -0.658, "structure_is_from": "our own calculations"}, {"formula": "NbH2", "space_group": "Fm-3m", "share_of_atoms": 0.333, "formation_energy_eV_per_atom": -0.27, "structure_is_from": "the Materials Project"}], "energy_above_that_mixture_meV_per_atom": 18}, "structure": {"cell": {"a": 3.331, "c": 4.498}, "sites": [["Sc", "1a", 0, 0, 0], ["Nb", "1d", 0.5, 0.5, 0.5], ["H", "4i", 0, 0.5, 0.2659]], "relaxed_in": "r²SCAN", "before_relaxation": {"source": "a calculated one, made by putting other elements into a structure from the Materials Project or the Crystallography Open Database and relaxing it with the learned potential PET-OMat", "space_group": "P4/mmm", "cell": {"a": 3.292, "c": 4.654}, "sites": [["Sc", "1a", 0, 0, 0], ["Nb", "1d", 0.5, 0.5, 0.5], ["H", "4i", 0, 0.5, 0.263]]}}, "notes_on_the_results": {"notes": ["Through its 8 H, Sc shares edges with 4 Sc and 8 Nb. Through its 8 H, Nb shares edges with 8 Sc and 4 Nb.", "The magnetic order is undecided, since the lowest states are too close to rank with confidence. Only some starts reach its moments, and DFT often gives such a metal moments that the real one lacks, so this one's may not be real.", "It has no gap, as the valence and conduction bands overlap, by at least 0.67 eV."]}, "run_times": {"relaxation_and_ground_state": ["r²SCAN single point, 15 runs: from 3 s (6 atoms, 768 k-points, light settings) to 18 s (12 atoms, 320 k-points, spin-polarised, light settings) on 4 vCPUs, summing to 96 s.", "r²SCAN single point (12 atoms, 864 k-points, spin-polarised): 4 s on 16 vCPUs (AMD EPYC).", "r²SCAN relaxation (6 atoms, 720 k-points, 7 steps): 10 s on 4 vCPUs (Intel Xeon).", "r²SCAN relaxation, 2 runs: 15 s (12 atoms, 864 k-points, spin-polarised, 6 steps) and 17 s (6 atoms, 1,728 k-points, 4 steps) on 16 vCPUs (Intel Xeon).", "r²SCAN single point with band energies, 4 runs (12 atoms, 864 k-points, spin-polarised): from 6 s (bands at 7 k-points) to 14 s (bands at 657 k-points) on 16 vCPUs (Intel Xeon), summing to 36 s.", "Together these used 26 vCPU-minutes."]}}